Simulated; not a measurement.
{"formula": "Ba5V3O12F", "space_group": "P6_3/m", "property": "phonon spectrum", "method": {"name": "harmonic phonons by finite displacements in r²SCAN", "program": "The DFT code for the forces and phonopy 4.13 for the interpolation, with our own scripts for the force constants and sums", "known_error": "In our tests of r²SCAN on insulators without moments, the highest optical frequency at Γ, without any longitudinal shift, was typically 1.3% from the measured one (91 crystals) and the entropy at 298 K 1.2% (62), with nine in ten within about 6 and 4%, but one soft polar mode was 30% too low."}, "notes": ["The force constants are from frozen waves at 4 distinct wavevectors, on a superlattice that is at least 15 Å across.", "The LO–TO splitting is from Born charges and ε∞ found by perturbation theory with r²SCAN.", "The optical frequencies at Γ are without the shift of the longitudinal modes.", "The sums over the modes are given whether or not the crystal survives to each temperature, and leave out anharmonicity and thermal expansion.", "An instability between the calculated wavevectors could be missed, as could a weak one to a uniform strain.", "The Debye temperature is that of a Debye spectrum with the same mean frequency, and can lie far from the usual one, which rests on the sound waves.", "The dispersion's lines are in the reciprocal axes of the conventional cell, and run from Γ up to the wave that doubles the primitive cell. A point with * is interpolated, which is least sure for the lowest branches, and can make a real mode imaginary. At ζ = 0 the longitudinal modes have their shift for that direction. Only the lowest and the highest modes are listed, and … stands for the rest.", "The remaining notes are on the crystal's structure and ground state.", "In our tests on thirteen oxides of pentavalent V, the gap in r²SCAN was from 13% narrower than the measured one to 30% wider, and more often wider."], "structure": {"cell": {"a": 10.448, "c": 7.871}, "sites": [["Ba", "4f", "1/3", "2/3", 0.0006], ["Ba", "6h", 0.0151, 0.2552, 0.25], ["V", "6h", 0.4015, 0.3677, 0.25], ["O", "6h", 0.1549, 0.6739, 0.25], ["O", "6h", 0.5339, 0.1249, 0.25], ["O", "12i", 0.0918, 0.3466, 0.5765], ["F", "2a", 0, 0, 0.25]], "relaxed_in": "r²SCAN", "starting_structure": "a calculated one from the Materials Cloud three-dimensional crystals database, as copied in the data set Massive Atomic Diversity"}, "values": {"has_imaginary_modes": false, "highest_frequency_cm-1": 895, "optical_frequencies_at_gamma_cm-1": [50, 50, 54, 54, 56, 59, 61, 61, 66, 66, 71, 71, 73, 73, 79, 79, 86, 86, 88, 98, 108, 109, 110, 111, 113, 113, 113, 113, 118, 120, 120, 127, 127, 128, 128, 128, 137, 137, 144, 152, 152, 153, 156, 156, 156, 157, 157, 161, 161, 163, 165, 169, 170, 185, 186, 186, 187, 195, 195, 201, 201, 203, 205, 205, 209, 250, 250, 258, 258, 328, 331, 331, 334, 334, 337, 350, 350, 352, 352, 355, 360, 361, 361, 372, 372, 376, 376, 379, 380, 380, 382, 385, 390, 390, 396, 410, 414, 416, 416, 791, 791, 802, 802, 805, 811, 814, 814, 816, 818, 818, 821, 821, 829, 836, 849, 849, 854, 857, 857, 857, 863, 863, 885], "highest_longitudinal_frequency_at_gamma_cm-1": 895, "frequencies_at_zone_boundary_cm-1": {"M": [37, 40, 42, 42, 53, 58, 60, 61, 64, 65, 67, 69, 70, 72, 73, 75, 77, 81, 81, 82, 82, 86, 86, 89, 94, 98, 105, 106, 106, 117, 118, 119, 120, 120, 125, 129, 129, 131, 134, 140, 143, 144, 150, 150, 152, 155, 157, 159, 161, 162, 163, 164, 167, 167, 172, 174, 187, 191, 191, 197, 197, 198, 202, 203, 203, 208, 209, 210, 248, 251, 257, 275, 329, 329, 333, 334, 341, 344, 346, 350, 350, 352, 353, 357, 360, 360, 364, 372, 374, 378, 378, 381, 384, 385, 390, 391, 393, 393, 400, 415, 422, 422, 791, 802, 804, 807, 809, 810, 810, 811, 813, 818, 823, 829, 830, 831, 846, 852, 852, 854, 855, 856, 858, 877, 879, 892], "A": [44, 44, 44, 44, 60, 60, 60, 60, 72, 72, 74, 74, 74, 74, 85, 85, 85, 85, 85, 85, 92, 92, 97, 97, 103, 103, 103, 103, 109, 109, 120, 120, 120, 120, 123, 123, 134, 134, 135, 135, 135, 135, 139, 139, 150, 150, 150, 150, 162, 162, 163, 163, 163, 163, 182, 182, 190, 190, 190, 190, 198, 198, 209, 209, 209, 209, 210, 210, 255, 255, 255, 255, 334, 334, 334, 334, 346, 346, 353, 353, 353, 353, 357, 357, 368, 368, 368, 368, 374, 374, 374, 374, 376, 376, 396, 396, 396, 396, 398, 398, 406, 406, 794, 794, 794, 794, 811, 811, 811, 811, 812, 812, 848, 848, 849, 849, 849, 849, 850, 850, 858, 858, 858, 858, 876, 876], "L": [49, 49, 54, 54, 60, 60, 62, 62, 66, 66, 71, 71, 77, 77, 80, 80, 82, 82, 86, 86, 88, 88, 94, 94, 96, 96, 109, 109, 113, 113, 120, 120, 124, 124, 126, 126, 128, 128, 132, 132, 138, 138, 141, 141, 149, 149, 156, 156, 159, 159, 164, 164, 168, 168, 173, 173, 187, 187, 194, 194, 195, 195, 209, 209, 211, 211, 215, 215, 253, 253, 258, 258, 333, 333, 340, 340, 345, 345, 346, 346, 350, 350, 352, 352, 366, 366, 372, 372, 373, 373, 376, 376, 385, 385, 394, 394, 398, 398, 401, 401, 404, 404, 793, 793, 799, 799, 806, 806, 813, 813, 817, 817, 828, 828, 848, 848, 851, 851, 852, 852, 858, 858, 866, 866, 878, 878]}, "dispersion_cm-1": {"(ζ, 0, 0)": {"ζ = 0": [0, 0, 0, 50, 50, 54, 54, 56, 59, 61, 63, 66, 66, 71, 71, 73, 73, 79, 79, 86, 86, 88, 98, "…", 857, 857, 857, 863, 885, 895], "ζ = 1/4*": [21, 22, 42, 48, 52, 53, 58, 58, 62, 63, 64, 65, 66, 70, 71, "…", 857, 857, 868, 884, 893], "ζ = 1/2": [37, 40, 42, 42, 53, 58, 60, 61, 64, 65, 67, 69, 70, 72, 73, "…", 856, 857, 877, 879, 892]}, "(ζ, ζ, 0)": {"ζ = 0": [0, 0, 0, 50, 50, 54, 54, 56, 59, 61, 63, 66, 66, 71, 71, 73, 73, 79, 79, 86, 86, 88, 98, "…", 857, 857, 857, 863, 885, 895], "ζ = 1/3*": [44, 44, 44, 48, 48, 50, 58, 63, 63, 63, 67, 67, 74, 75, 76, 76, 78, 78, 82, 82, 85, 88, "…", 853, 853, 856, 856, 857, 879, 879, 890], "ζ = 1/2": [37, 40, 42, 42, 53, 58, 60, 61, 64, 65, 67, 69, 70, 72, 73, "…", 856, 857, 877, 879, 892]}, "(0, 0, ζ)": {"ζ = 0": [0, 0, 0, 50, 50, 54, 54, 56, 61, 61, 63, 66, 66, 71, 71, 73, 73, 79, 79, 86, 88, 88, 98, 108, 109, "…", 857, 857, 857, 863, 863, 885, 887], "ζ = 1/4*": [24, 24, 50, 52, 52, 56, 56, 63, 63, 64, 67, 67, 70, 74, 74, 77, 77, 83, 83, 86, 89, 94, 97, "…", 856, 856, 857, 863, 863, 878, 884], "ζ = 1/2": [44, 44, 44, 44, 60, 60, 60, 60, 72, 72, 74, 74, 74, 74, 85, 85, 85, 85, 85, 85, 92, 92, 97, 97, 103, 103, 103, 103, 109, 109, 120, 120, 120, 120, 123, 123, 134, 134, 135, 135, 135, 135, 139, 139, 150, 150, 150, 150, "…", 848, 848, 849, 849, 849, 849, 850, 850, 858, 858, 858, 858, 876, 876]}}, "density_of_states": {"bin_width_cm-1": 50, "percent_of_modes": [2, 18, 15, 14, 5, 3, 6, 15, 3, 0, 0, 0, 0, 0, 0, 2, 10, 7]}, "mean_frequency_cm-1": 322, "mean_frequency_by_element_cm-1": {"Ba": 99, "V": 423, "O": 401, "F": 195}, "debye_temperature_of_the_mean_frequency_K": 618, "widest_gap_cm-1": 367, "branch_groups": [{"branches": 68, "range_cm-1": [0, 227], "kinetic_energy_percent": {"Ba": 44, "O": 41, "V": 12}}, {"branches": 4, "range_cm-1": [248, 281], "kinetic_energy_percent": {"F": 85}}, {"branches": 30, "range_cm-1": [328, 424], "kinetic_energy_percent": {"O": 88, "V": 11}}, {"branches": 24, "range_cm-1": [791, 895], "kinetic_energy_percent": {"O": 74, "V": 26}}], "zero_point_energy_meV_per_atom": 59.9, "vibrational_free_energy_meV_per_atom": {"50 K": 59, "100 K": 56, "200 K": 42, "298 K": 19, "600 K": -89, "1000 K": -287}, "vibrational_entropy_J_per_K_mol_atoms": {"50 K": 3.1, "100 K": 9.0, "200 K": 18.8, "298 K": 26.1, "600 K": 41.3, "1000 K": 53.4}, "isochoric_heat_capacity_J_per_K_mol_atoms": {"50 K": 5.8, "100 K": 11.3, "200 K": 16.9, "298 K": 19.7, "600 K": 23.1, "1000 K": 24.2}, "isochoric_specific_heat_at_298_K_J_per_g_K": 0.394, "mean_on_site_force_constant_N_per_m": {"Ba": 99, "V": 825, "O": 219, "F": 51}, "rms_displacement_along_one_axis_at_298_K_Å": {"Ba": 0.097, "V": 0.083, "O": 0.121, "F": 0.172}, "rms_displacement_along_one_axis_at_0_K_Å": {"Ba": 0.039, "V": 0.04, "O": 0.067, "F": 0.08}, "rms_displacement_by_axis_at_298_K_Å": {"Ba": {"c": 0.091, "perpendicular to c": 0.101}, "V": {"c": 0.083, "perpendicular to c": 0.083}, "O": {"c": 0.115, "perpendicular to c": 0.124}, "F": {"c": 0.248, "perpendicular to c": 0.117}}}, "ground_state": {"method": "r²SCAN", "program": "dft", "energy_above_hull_meV_per_atom": 0, "magnetic_order": "none"}, "notes_on_the_results": {"notes": ["The zone's boundary is listed only where a wave doubles the cell. The softest mode there has 70% of its kinetic energy on Ba, 17% on O and 13% on V, and moves the atoms mostly along c."]}, "run_times": {"this_property": ["r²SCAN single point, 108 runs: from 28 s (42 atoms, 48 k-points) to 2.3 min (84 atoms, 24 k-points) on 16 vCPUs (AMD EPYC), summing to 2.7 h.", "r²SCAN DFPT permittivity and Born charges with their ground state (42 atoms, 3×3×3 k-mesh, further k-points of its own for the field's response): 34 s on 16 vCPUs (AMD EPYC).", "phonopy, phonon spectrum and thermal properties from given force constants (42 atoms): 8 s on 4 vCPUs (AMD EPYC).", "phonopy, phonon density of states from given force constants (42 atoms): 4 s on 4 vCPUs (AMD EPYC).", "phonopy, phonon dispersion from given force constants (42 atoms): 2 s on 4 vCPUs (AMD EPYC).", "Together these used 43 vCPU-hours."]}}